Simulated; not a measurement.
{"material": "amorphous Y₀.₉Al₀.₁O₁.₅ on GaN", "family": "amorphous insulators on GaN and silicon carbide", "design": {"channel": "GaN", "host": "Y", "guest": "Al", "share": 0.1, "nitrogen": 0}, "what": "one periodic stack of amorphous Y₀.₉Al₀.₁O₁.₅ and GaN(0001), with two interfaces", "formula": "Al4Ga120Y38H18N120O72", "method": "Quenched from the melt with the learned potential PET-MAD, and partly relaxed in r²SCAN with the channel's inner planes held. The barriers use this stack's line-up, HSE06 edges for the channel, and dielectric-dependent PBE0 edges for the vibrating glass. The channel is two mirrored halves, whose backs are capped with hydrogen and face each other across a gap.", "check_against_measurements": {"summary": "Barriers for holes were compared with 18 photoemission values from three groups, mostly of simple oxides on GaN. A change of insulator within one group's values was 0.63 eV off, against 1.03 eV for predicting no change, but among the metal oxides alone it was hardly better than predicting no change. Barriers for electrons failed the same check (1.6 eV off, no better than no change), and oxynitrides, the interface's own dipole and the other properties are unchecked.", "properties": {"barrier for holes": {"bar": "missed, with an error in a change of 0.63 eV, where 0.5 was allowed and predicting no change gives 1.03", "least_change_taken_as_resolved": "0.65 eV"}}, "failed": {"barrier for electrons": "an error in a change of 1.63 eV, against a bar of 0.50 and 1.60 for predicting no change"}}, "known_limit": "Against 12 measured cases on GaN and SiC, ten of this method's conduction edges were within about 0.8 eV, as often high as low. MgO's was about 3 eV too low, and that of an oxide of Al and Ti 1.5 eV too high. So a change in the barrier for electrons between insulators was no better than predicting none.", "caveats": ["By our own rule, a cell is partly crystallised if its cations' strongest Bragg peak is over half a perfect crystal's. Glassy ones have 0.15 to 0.4 of it, and some lie between.", "The hybrid's gaps of these glasses can miss those of real films by about 2 eV either way. Silica's is 9.9 eV against a measured 8.9 (Afanas'ev and Stesmans, 2000), and MgO's barriers on GaN are 2.3 eV for holes and 0.1 for electrons, against a measured 1.2 and 2.8 (Supardan and colleagues, 2019)."], "quench_ps": 13.8, "partly_crystallised": false, "strongest_bragg_peak_of_the_cations": 0.263, "barriers_ev": {"electrons": 1.564, "holes": 1.125}, "r2scan_gap_at_one_k_point_ev": 2.194, "largest_force_left_ev_angstrom": 0.082, "structure_from_learned_potential": {"lattice_angstrom": [[9.567, 5.524, 0.0], [-9.567, 5.524, 0.0], [0.0, 0.0, 47.222]], "sites_fractional": [["Ga", 0.0025, 0.5027, 0.5924], ["Ga", 0.1707, 0.8345, 0.5955], ["Ga", 0.0053, 0.0003, 0.5935], ["Ga", 0.1709, 0.3365, 0.5956], ["Ga", 0.3381, 0.6692, 0.5901], ["Ga", 0.334, 0.1691, 0.5937], ["Ga", 0.5026, 0.5002, 0.5925], ["Ga", 0.6698, 0.8377, 0.5962], ["Ga", 0.5016, 0.0002, 0.5936], ["Ga", 0.6686, 0.3312, 0.5959], ["Ga", 0.834, 0.6673, 0.5962], ["Ga", 0.8383, 0.1698, 0.5949], ["N", 0.1698, 0.6701, 0.5798], ["N", 0.3343, 0.0012, 0.5808], ["N", 0.1681, 0.1709, 0.5804], ["N", 0.3351, 0.4983, 0.5796], ["N", 0.5066, 0.8372, 0.5796], ["N", 0.5045, 0.3341, 0.5807], ["N", 0.6693, 0.67, 0.5815], ["N", 0.8372, 0.0024, 0.5813], ["N", 0.6708, 0.1676, 0.5811], ["N", 0.8316, 0.4997, 0.5813], ["N", 0.0022, 0.8308, 0.5812], ["N", 0.0043, 0.3348, 0.581], ["Ga", 0.1667, 0.6677, 0.5387], ["Ga", 0.3331, 0.9998, 0.5394], ["Ga", 0.1668, 0.1677, 0.5393], ["Ga", 0.333, 0.4986, 0.5386], ["Ga", 0.5022, 0.8347, 0.5387], ["Ga", 0.501, 0.3332, 0.5393], ["Ga", 0.6677, 0.668, 0.5397], ["Ga", 0.8335, 0.0002, 0.5397], ["Ga", 0.6676, 0.1672, 0.5396], ["Ga", 0.8321, 0.4998, 0.5397], ["Ga", 0.0002, 0.8324, 0.5397], ["Ga", 0.0007, 0.3329, 0.5394], ["N", 0.0, 0.5, 0.5256], ["N", 0.1667, 0.8333, 0.5256], ["N", 0.0, 0.0, 0.5256], ["N", 0.1667, 0.3333, 0.5256], ["N", 0.3333, 0.6667, 0.5256], ["N", 0.3333, 0.1667, 0.5256], ["N", 0.5, 0.5, 0.5256], ["N", 0.6667, 0.8333, 0.5256], ["N", 0.5, 0.0, 0.5256], ["N", 0.6667, 0.3333, 0.5256], ["N", 0.8333, 0.6667, 0.5256], ["N", 0.8333, 0.1667, 0.5256], ["Ga", 0.0, 0.5, 0.4842], ["Ga", 0.1667, 0.8333, 0.4842], ["Ga", 0.0, 0.0, 0.4842], ["Ga", 0.1667, 0.3333, 0.4842], ["Ga", 0.3333, 0.6667, 0.4842], ["Ga", 0.3333, 0.1667, 0.4842], ["Ga", 0.5, 0.5, 0.4842], ["Ga", 0.6667, 0.8333, 0.4842], ["Ga", 0.5, 0.0, 0.4842], ["Ga", 0.6667, 0.3333, 0.4842], ["Ga", 0.8333, 0.6667, 0.4842], ["Ga", 0.8333, 0.1667, 0.4842], ["N", 0.1667, 0.6667, 0.4706], ["N", 0.3333, 1.0, 0.4706], ["N", 0.1667, 0.1667, 0.4706], ["N", 0.3333, 0.5, 0.4706], ["N", 0.5, 0.8333, 0.4706], ["N", 0.5, 0.3333, 0.4706], ["N", 0.6667, 0.6667, 0.4706], ["N", 0.8333, 1.0, 0.4706], ["N", 0.6667, 0.1667, 0.4706], ["N", 0.8333, 0.5, 0.4706], ["N", 0.0, 0.8333, 0.4706], ["N", 1.0, 0.3333, 0.4706], ["Ga", 0.1667, 0.6667, 0.4292], ["Ga", 0.3333, 1.0, 0.4292], ["Ga", 0.1667, 0.1667, 0.4292], ["Ga", 0.3333, 0.5, 0.4292], ["Ga", 0.5, 0.8333, 0.4292], ["Ga", 0.5, 0.3333, 0.4292], ["Ga", 0.6667, 0.6667, 0.4292], ["Ga", 0.8333, 1.0, 0.4292], ["Ga", 0.6667, 0.1667, 0.4292], ["Ga", 0.8333, 0.5, 0.4292], ["Ga", 0.0, 0.8333, 0.4292], ["Ga", 1.0, 0.3333, 0.4292], ["N", 0.0, 0.5, 0.4156], ["N", 0.1667, 0.8333, 0.4156], ["N", 0.0, 0.0, 0.4156], ["N", 0.1667, 0.3333, 0.4156], ["N", 0.3333, 0.6667, 0.4156], ["N", 0.3333, 0.1667, 0.4156], ["N", 0.5, 0.5, 0.4156], ["N", 0.6667, 0.8333, 0.4156], ["N", 0.5, 0.0, 0.4156], ["N", 0.6667, 0.3333, 0.4156], ["N", 0.8333, 0.6667, 0.4156], ["N", 0.8333, 0.1667, 0.4156], ["Ga", 0.0, 0.5, 0.3742], ["Ga", 0.1667, 0.8333, 0.3742], ["Ga", 0.0, 0.0, 0.3742], ["Ga", 0.1667, 0.3333, 0.3742], ["Ga", 0.3333, 0.6667, 0.3742], ["Ga", 0.3333, 0.1667, 0.3742], ["Ga", 0.5, 0.5, 0.3742], ["Ga", 0.6667, 0.8333, 0.3742], ["Ga", 0.5, 0.0, 0.3742], ["Ga", 0.6667, 0.3333, 0.3742], ["Ga", 0.8333, 0.6667, 0.3742], ["Ga", 0.8333, 0.1667, 0.3742], ["N", 0.1667, 0.6667, 0.3606], ["N", 0.3333, 1.0, 0.3606], ["N", 0.1667, 0.1667, 0.3606], ["N", 0.3333, 0.5, 0.3606], ["N", 0.5, 0.8333, 0.3606], ["N", 0.5, 0.3333, 0.3606], ["N", 0.6667, 0.6667, 0.3606], ["N", 0.8333, 1.0, 0.3606], ["N", 0.6667, 0.1667, 0.3606], ["N", 0.8333, 0.5, 0.3606], ["N", 0.0, 0.8333, 0.3606], ["N", 1.0, 0.3333, 0.3606], ["H", 0.3333, 1.0, 0.339], ["H", 0.1667, 0.1667, 0.339], ["H", 0.3333, 0.5, 0.339], ["H", 0.5, 0.8333, 0.339], ["H", 0.6667, 0.6667, 0.339], ["H", 0.6667, 0.1667, 0.339], ["H", 0.8333, 0.5, 0.339], ["H", 0.0, 0.8333, 0.339], ["H", 1.0, 0.3333, 0.339], ["Ga", 0.9994, 0.4977, 0.9998], ["Ga", 0.1677, 0.8322, 0.0067], ["Ga", 0.0019, 0.9977, 0.9998], ["Ga", 0.1667, 0.3267, 0.9987], ["Ga", 0.3343, 0.6651, 0.9995], ["Ga", 0.336, 0.172, 0.9941], ["Ga", 0.4982, 0.5031, 0.0007], ["Ga", 0.6695, 0.8291, 0.9993], ["Ga", 0.4988, 0.9916, 0.9985], ["Ga", 0.6683, 0.3322, 0.9977], ["Ga", 0.8336, 0.6588, 0.0005], ["Ga", 0.832, 0.1637, 0.007], ["N", 0.1652, 0.6638, 0.0142], ["N", 0.3352, 0.0028, 0.0117], ["N", 0.1695, 0.1635, 0.0128], ["N", 0.3251, 0.4956, 0.0143], ["N", 0.5024, 0.8291, 0.0136], ["N", 0.5019, 0.3329, 0.0118], ["N", 0.6718, 0.6661, 0.0142], ["N", 0.8349, 0.998, 0.0139], ["N", 0.6636, 0.1634, 0.0131], ["N", 0.8329, 0.4934, 0.0141], ["N", 0.9987, 0.8292, 0.0141], ["N", 0.0008, 0.3311, 0.0134], ["Ga", 0.1668, 0.6649, 0.0557], ["Ga", 0.3355, 0.0032, 0.0546], ["Ga", 0.1684, 0.167, 0.0541], ["Ga", 0.3322, 0.4994, 0.0549], ["Ga", 0.5004, 0.8325, 0.0546], ["Ga", 0.4999, 0.333, 0.0536], ["Ga", 0.6671, 0.6664, 0.055], ["Ga", 0.8333, 0.9979, 0.0557], ["Ga", 0.6648, 0.167, 0.0552], ["Ga", 0.8328, 0.4988, 0.0549], ["Ga", 0.9983, 0.8326, 0.0557], ["Ga", 0.0024, 0.3347, 0.0554], ["N", 0.0, 0.5, 0.0686], ["N", 0.1667, 0.8333, 0.0686], ["N", 0.0, 0.0, 0.0686], ["N", 0.1667, 0.3333, 0.0686], ["N", 0.3333, 0.6667, 0.0686], ["N", 0.3333, 0.1667, 0.0686], ["N", 0.5, 0.5, 0.0686], ["N", 0.6667, 0.8333, 0.0686], ["N", 0.5, 0.0, 0.0686], ["N", 0.6667, 0.3333, 0.0686], ["N", 0.8333, 0.6667, 0.0686], ["N", 0.8333, 0.1667, 0.0686], ["Ga", 0.0, 0.5, 0.11], ["Ga", 0.1667, 0.8333, 0.11], ["Ga", 0.0, 0.0, 0.11], ["Ga", 0.1667, 0.3333, 0.11], ["Ga", 0.3333, 0.6667, 0.11], ["Ga", 0.3333, 0.1667, 0.11], ["Ga", 0.5, 0.5, 0.11], ["Ga", 0.6667, 0.8333, 0.11], ["Ga", 0.5, 0.0, 0.11], ["Ga", 0.6667, 0.3333, 0.11], ["Ga", 0.8333, 0.6667, 0.11], ["Ga", 0.8333, 0.1667, 0.11], ["N", 0.1667, 0.6667, 0.1236], ["N", 0.3333, 1.0, 0.1236], ["N", 0.1667, 0.1667, 0.1236], ["N", 0.3333, 0.5, 0.1236], ["N", 0.5, 0.8333, 0.1236], ["N", 0.5, 0.3333, 0.1236], ["N", 0.6667, 0.6667, 0.1236], ["N", 0.8333, 1.0, 0.1236], ["N", 0.6667, 0.1667, 0.1236], ["N", 0.8333, 0.5, 0.1236], ["N", 0.0, 0.8333, 0.1236], ["N", 1.0, 0.3333, 0.1236], ["Ga", 0.1667, 0.6667, 0.165], ["Ga", 0.3333, 1.0, 0.165], ["Ga", 0.1667, 0.1667, 0.165], ["Ga", 0.3333, 0.5, 0.165], ["Ga", 0.5, 0.8333, 0.165], ["Ga", 0.5, 0.3333, 0.165], ["Ga", 0.6667, 0.6667, 0.165], ["Ga", 0.8333, 1.0, 0.165], ["Ga", 0.6667, 0.1667, 0.165], ["Ga", 0.8333, 0.5, 0.165], ["Ga", 0.0, 0.8333, 0.165], ["Ga", 1.0, 0.3333, 0.165], ["N", 0.0, 0.5, 0.1786], ["N", 0.1667, 0.8333, 0.1786], ["N", 0.0, 0.0, 0.1786], ["N", 0.1667, 0.3333, 0.1786], ["N", 0.3333, 0.6667, 0.1786], ["N", 0.3333, 0.1667, 0.1786], ["N", 0.5, 0.5, 0.1786], ["N", 0.6667, 0.8333, 0.1786], ["N", 0.5, 0.0, 0.1786], ["N", 0.6667, 0.3333, 0.1786], ["N", 0.8333, 0.6667, 0.1786], ["N", 0.8333, 0.1667, 0.1786], ["Ga", 0.0, 0.5, 0.22], ["Ga", 0.1667, 0.8333, 0.22], ["Ga", 0.0, 0.0, 0.22], ["Ga", 0.1667, 0.3333, 0.22], ["Ga", 0.3333, 0.6667, 0.22], ["Ga", 0.3333, 0.1667, 0.22], ["Ga", 0.5, 0.5, 0.22], ["Ga", 0.6667, 0.8333, 0.22], ["Ga", 0.5, 0.0, 0.22], ["Ga", 0.6667, 0.3333, 0.22], ["Ga", 0.8333, 0.6667, 0.22], ["Ga", 0.8333, 0.1667, 0.22], ["N", 0.1667, 0.6667, 0.2336], ["N", 0.3333, 1.0, 0.2336], ["N", 0.1667, 0.1667, 0.2336], ["N", 0.3333, 0.5, 0.2336], ["N", 0.5, 0.8333, 0.2336], ["N", 0.5, 0.3333, 0.2336], ["N", 0.6667, 0.6667, 0.2336], ["N", 0.8333, 1.0, 0.2336], ["N", 0.6667, 0.1667, 0.2336], ["N", 0.8333, 0.5, 0.2336], ["N", 0.0, 0.8333, 0.2336], ["N", 1.0, 0.3333, 0.2336], ["H", 0.3333, 1.0, 0.2552], ["H", 0.1667, 0.1667, 0.2552], ["H", 0.3333, 0.5, 0.2552], ["H", 0.5, 0.8333, 0.2552], ["H", 0.6667, 0.6667, 0.2552], ["H", 0.6667, 0.1667, 0.2552], ["H", 0.8333, 0.5, 0.2552], ["H", 0.0, 0.8333, 0.2552], ["H", 1.0, 0.3333, 0.2552], ["O", 0.5271, 0.7218, 0.7387], ["O", 0.2001, 0.3705, 0.7241], ["O", 0.5003, 0.9853, 0.6323], ["O", 0.6086, 0.0275, 0.7529], ["O", 0.4757, 0.1732, 0.8358], ["Y", 0.6667, 0.9219, 0.7164], ["O", 0.7836, 0.8383, 0.6918], ["Y", 0.3164, 0.592, 0.7161], ["O", 0.2714, 0.2852, 0.8985], ["O", 0.3849, 0.5842, 0.9117], ["O", 0.0682, 0.2094, 0.771], ["O", 0.1908, 0.375, 0.636], ["O", 0.8719, 0.6686, 0.7428], ["Y", 0.6984, 0.5085, 0.8806], ["O", 0.4879, 0.4963, 0.6327], ["O", 0.1148, 0.4442, 0.8959], ["Y", 0.9584, 0.4387, 0.8701], ["Y", 0.9803, 0.8955, 0.7195], ["Y", 0.4603, 0.4294, 0.9291], ["O", 0.0569, 0.0819, 0.6922], ["O", 0.6927, 0.8506, 0.6352], ["O", 0.8089, 0.7221, 0.8594], ["O", 0.5527, 0.3144, 0.9036], ["Y", 0.2231, 0.6742, 0.8225], ["O", 0.6476, 0.8173, 0.7932], ["Y", 0.9813, 0.2081, 0.7263], ["O", 0.4898, 0.4473, 0.8536], ["Y", 0.8994, 0.6721, 0.8235], ["Y", 0.2775, 0.2497, 0.7553], ["O", 0.4006, 0.6655, 0.8428], ["Y", 0.2386, 0.9987, 0.8118], ["O", 0.8274, 0.6635, 0.6356], ["O", 0.6489, 0.3021, 0.6355], ["O", 0.6469, 0.4944, 0.6883], ["O", 0.6592, 0.6193, 0.9137], ["O", 0.3438, 0.1969, 0.9556], ["Y", 0.6196, 0.7259, 0.8372], ["Y", 0.4973, 0.3244, 0.6591], ["O", 0.657, 0.2813, 0.7891], ["O", 0.8584, 0.9787, 0.7439], ["O", 0.0819, 0.6798, 0.8556], ["Y", 0.1875, 0.0216, 0.6613], ["O", 0.3965, 0.1308, 0.6843], ["Al", 0.7672, 0.0559, 0.886], ["Y", 0.5111, 0.7945, 0.936], ["O", 0.8366, 0.1741, 0.8053], ["O", 0.7881, 0.4426, 0.8416], ["O", 0.4788, 0.5451, 0.9652], ["O", 0.8768, 0.3145, 0.7499], ["Y", 0.5271, 0.3666, 0.8083], ["O", 0.1773, 0.5878, 0.7766], ["O", 0.85, 0.1814, 0.6352], ["Y", 0.349, 0.8061, 0.6584], ["Y", 0.1695, 0.8478, 0.8885], ["Y", 0.4132, 0.031, 0.7226], ["O", 0.1814, 0.8322, 0.6357], ["O", 0.6239, 0.9897, 0.9095], ["Y", 0.5495, 0.1338, 0.9276], ["O", 0.3692, 0.8924, 0.8056], ["O", 0.0897, 0.829, 0.6909], ["O", 0.6041, 0.2419, 0.7304], ["Al", 0.8487, 0.4908, 0.9449], ["O", 0.1465, 0.3086, 0.9597], ["O", 0.6969, 0.3367, 0.9586], ["O", 0.0255, 0.0022, 0.632], ["O", 0.6914, 0.8388, 0.9609], ["O", 0.1821, 0.9987, 0.8571], ["O", 0.1895, 0.6001, 0.6798], ["O", 0.0231, 0.8924, 0.9069], ["O", 0.789, 0.2142, 0.8719], ["Y", 0.6525, 0.1327, 0.6601], ["O", 0.3079, 0.208, 0.7974], ["Y", 0.7645, 0.4534, 0.7185], ["Y", 0.4695, 0.8335, 0.7742], ["O", 0.8984, 0.454, 0.6868], ["Y", 0.1162, 0.7321, 0.7552], ["Y", 0.1814, 0.4967, 0.9381], ["O", 0.005, 0.5103, 0.6309], ["Y", 0.6854, 0.2014, 0.8309], ["O", 0.3281, 0.1822, 0.6319], ["Al", 0.6945, 0.2134, 0.7591], ["Y", 0.38, 0.1943, 0.8739], ["Y", 0.6606, 0.6686, 0.6621], ["Y", 0.8708, 0.0091, 0.791], ["O", 0.3626, 0.0199, 0.9015], ["O", 0.5126, 0.9477, 0.6902], ["O", 0.9727, 0.9251, 0.8168], ["Y", 0.9513, 0.9487, 0.8646], ["O", 0.2071, 0.0015, 0.7459], ["O", 0.4363, 0.5992, 0.6781], ["O", 0.9958, 0.4919, 0.9608], ["O", 0.3152, 0.6891, 0.9617], ["O", 0.4873, 0.4372, 0.7638], ["Y", 0.0194, 0.3836, 0.6612], ["Al", 0.3507, 0.5251, 0.6456], ["Y", 0.834, 0.7934, 0.9354], ["O", 0.8502, 0.639, 0.9618], ["O", 0.0895, 0.7652, 0.7979], ["Y", 0.6551, 0.6489, 0.7625], ["O", 0.923, 0.0688, 0.9009], ["O", 0.361, 0.6688, 0.6284], ["Y", 0.2971, 0.4749, 0.8706], ["O", 0.7434, 0.9403, 0.8565], ["O", 0.1057, 0.4431, 0.8338], ["O", 0.997, 0.9759, 0.962], ["O", 0.8183, 0.1313, 0.6915], ["O", 0.3211, 0.8026, 0.7369], ["Y", 0.989, 0.6531, 0.6605], ["Y", 0.1154, 0.1321, 0.9301], ["Y", 0.0261, 0.3624, 0.7902], ["O", 0.8715, 0.5103, 0.9079], ["O", 0.5061, 0.9832, 0.9607], ["O", 0.6905, 0.6025, 0.8055], ["Y", 0.8788, 0.0144, 0.6587]]}, "structure_after_r2scan": {"lattice_angstrom": [[9.567, 5.524, 0.0], [-9.567, 5.524, 0.0], [0.0, 0.0, 47.222]], "sites_fractional": [["Ga", 0.0011, 0.5032, 0.5926], ["Ga", 0.1688, 0.8353, 0.5954], ["Ga", 0.0034, 0.0012, 0.5936], ["Ga", 0.1695, 0.3368, 0.5955], ["Ga", 0.337, 0.67, 0.5903], ["Ga", 0.3324, 0.1696, 0.5937], ["Ga", 0.5017, 0.5009, 0.5923], ["Ga", 0.6684, 0.8374, 0.5961], ["Ga", 0.5009, 0.0006, 0.5936], ["Ga", 0.667, 0.3315, 0.596], ["Ga", 0.8328, 0.6677, 0.5963], ["Ga", 0.8362, 0.1701, 0.5953], ["N", 0.1687, 0.6707, 0.5799], ["N", 0.3335, 0.0019, 0.5809], ["N", 0.1666, 0.1713, 0.5803], ["N", 0.334, 0.4992, 0.5796], ["N", 0.5055, 0.8374, 0.5796], ["N", 0.5033, 0.3346, 0.5807], ["N", 0.6686, 0.6703, 0.5813], ["N", 0.8356, 0.0032, 0.5814], ["N", 0.6696, 0.1682, 0.5811], ["N", 0.8305, 0.5001, 0.5813], ["N", 0.0009, 0.8318, 0.5813], ["N", 0.0027, 0.3352, 0.5812], ["Ga", 0.1665, 0.6678, 0.5389], ["Ga", 0.333, 0.9998, 0.5395], ["Ga", 0.1665, 0.1677, 0.5393], ["Ga", 0.3328, 0.4988, 0.5387], ["Ga", 0.5021, 0.8347, 0.5389], ["Ga", 0.5009, 0.3332, 0.5394], ["Ga", 0.6677, 0.668, 0.5398], ["Ga", 0.8333, 0.0005, 0.5399], ["Ga", 0.6674, 0.1673, 0.5397], ["Ga", 0.8319, 0.5, 0.5398], ["Ga", 0.0, 0.8326, 0.5398], ["Ga", 0.0005, 0.3329, 0.5396], ["N", 0.0, 0.5, 0.5256], ["N", 0.1667, 0.8333, 0.5256], ["N", 0.0, 0.0, 0.5256], ["N", 0.1667, 0.3333, 0.5256], ["N", 0.3333, 0.6667, 0.5256], ["N", 0.3333, 0.1667, 0.5256], ["N", 0.5, 0.5, 0.5256], ["N", 0.6667, 0.8333, 0.5256], ["N", 0.5, 0.0, 0.5256], ["N", 0.6667, 0.3333, 0.5256], ["N", 0.8333, 0.6667, 0.5256], ["N", 0.8333, 0.1667, 0.5256], ["Ga", 0.0, 0.5, 0.4842], ["Ga", 0.1667, 0.8333, 0.4842], ["Ga", 0.0, 0.0, 0.4842], ["Ga", 0.1667, 0.3333, 0.4842], ["Ga", 0.3333, 0.6667, 0.4842], ["Ga", 0.3333, 0.1667, 0.4842], ["Ga", 0.5, 0.5, 0.4842], ["Ga", 0.6667, 0.8333, 0.4842], ["Ga", 0.5, 0.0, 0.4842], ["Ga", 0.6667, 0.3333, 0.4842], ["Ga", 0.8333, 0.6667, 0.4842], ["Ga", 0.8333, 0.1667, 0.4842], ["N", 0.1667, 0.6667, 0.4706], ["N", 0.3333, 1.0, 0.4706], ["N", 0.1667, 0.1667, 0.4706], ["N", 0.3333, 0.5, 0.4706], ["N", 0.5, 0.8333, 0.4706], ["N", 0.5, 0.3333, 0.4706], ["N", 0.6667, 0.6667, 0.4706], ["N", 0.8333, 1.0, 0.4706], ["N", 0.6667, 0.1667, 0.4706], ["N", 0.8333, 0.5, 0.4706], ["N", 0.0, 0.8333, 0.4706], ["N", 1.0, 0.3333, 0.4706], ["Ga", 0.1667, 0.6667, 0.4292], ["Ga", 0.3333, 1.0, 0.4292], ["Ga", 0.1667, 0.1667, 0.4292], ["Ga", 0.3333, 0.5, 0.4292], ["Ga", 0.5, 0.8333, 0.4292], ["Ga", 0.5, 0.3333, 0.4292], ["Ga", 0.6667, 0.6667, 0.4292], ["Ga", 0.8333, 1.0, 0.4292], ["Ga", 0.6667, 0.1667, 0.4292], ["Ga", 0.8333, 0.5, 0.4292], ["Ga", 0.0, 0.8333, 0.4292], ["Ga", 1.0, 0.3333, 0.4292], ["N", 0.0, 0.5, 0.4156], ["N", 0.1667, 0.8333, 0.4156], ["N", 0.0, 0.0, 0.4156], ["N", 0.1667, 0.3333, 0.4156], ["N", 0.3333, 0.6667, 0.4156], ["N", 0.3333, 0.1667, 0.4156], ["N", 0.5, 0.5, 0.4156], ["N", 0.6667, 0.8333, 0.4156], ["N", 0.5, 0.0, 0.4156], ["N", 0.6667, 0.3333, 0.4156], ["N", 0.8333, 0.6667, 0.4156], ["N", 0.8333, 0.1667, 0.4156], ["Ga", 0.0, 0.5, 0.3742], ["Ga", 0.1667, 0.8333, 0.3742], ["Ga", 0.0, 0.0, 0.3742], ["Ga", 0.1667, 0.3333, 0.3742], ["Ga", 0.3333, 0.6667, 0.3742], ["Ga", 0.3333, 0.1667, 0.3742], ["Ga", 0.5, 0.5, 0.3742], ["Ga", 0.6667, 0.8333, 0.3742], ["Ga", 0.5, 0.0, 0.3742], ["Ga", 0.6667, 0.3333, 0.3742], ["Ga", 0.8333, 0.6667, 0.3742], ["Ga", 0.8333, 0.1667, 0.3742], ["N", 0.1667, 0.6667, 0.3606], ["N", 0.3333, 1.0, 0.3606], ["N", 0.1667, 0.1667, 0.3606], ["N", 0.3333, 0.5, 0.3606], ["N", 0.5, 0.8333, 0.3606], ["N", 0.5, 0.3333, 0.3606], ["N", 0.6667, 0.6667, 0.3606], ["N", 0.8333, 1.0, 0.3606], ["N", 0.6667, 0.1667, 0.3606], ["N", 0.8333, 0.5, 0.3606], ["N", 0.0, 0.8333, 0.3606], ["N", 1.0, 0.3333, 0.3606], ["H", 0.3333, 1.0, 0.339], ["H", 0.1667, 0.1667, 0.339], ["H", 0.3333, 0.5, 0.339], ["H", 0.5, 0.8333, 0.339], ["H", 0.6667, 0.6667, 0.339], ["H", 0.6667, 0.1667, 0.339], ["H", 0.8333, 0.5, 0.339], ["H", 0.0, 0.8333, 0.339], ["H", 1.0, 0.3333, 0.339], ["Ga", 0.9967, 0.4982, 0.9999], ["Ga", 0.1665, 0.833, 0.0062], ["Ga", 0.0002, 0.9977, 0.9998], ["Ga", 0.164, 0.327, 0.9986], ["Ga", 0.3319, 0.6654, 0.9993], ["Ga", 0.3325, 0.1733, 0.9944], ["Ga", 0.4965, 0.5053, 0.0003], ["Ga", 0.6686, 0.8307, 0.9994], ["Ga", 0.4977, 0.9933, 0.9978], ["Ga", 0.6654, 0.3317, 0.9976], ["Ga", 0.8316, 0.6594, 0.0006], ["Ga", 0.8309, 0.1647, 0.0066], ["N", 0.1634, 0.6643, 0.0141], ["N", 0.334, 0.0038, 0.0115], ["N", 0.1667, 0.1642, 0.013], ["N", 0.3234, 0.4961, 0.0142], ["N", 0.5007, 0.8302, 0.0133], ["N", 0.5, 0.3346, 0.0116], ["N", 0.6701, 0.667, 0.0142], ["N", 0.834, 0.9992, 0.014], ["N", 0.6624, 0.1639, 0.0129], ["N", 0.8304, 0.4936, 0.0141], ["N", 0.9974, 0.8293, 0.0141], ["N", 0.9992, 0.3324, 0.0134], ["Ga", 0.1667, 0.6651, 0.0555], ["Ga", 0.3353, 0.0033, 0.0543], ["Ga", 0.1679, 0.1671, 0.0541], ["Ga", 0.3318, 0.4994, 0.0548], ["Ga", 0.5002, 0.8327, 0.0544], ["Ga", 0.4998, 0.3335, 0.0535], ["Ga", 0.6668, 0.6664, 0.0549], ["Ga", 0.8332, 0.9982, 0.0555], ["Ga", 0.6644, 0.1669, 0.055], ["Ga", 0.8324, 0.4988, 0.0549], ["Ga", 0.9982, 0.8326, 0.0556], ["Ga", 0.0022, 0.3348, 0.0553], ["N", 0.0, 0.5, 0.0686], ["N", 0.1667, 0.8333, 0.0686], ["N", 0.0, 0.0, 0.0686], ["N", 0.1667, 0.3333, 0.0686], ["N", 0.3333, 0.6667, 0.0686], ["N", 0.3333, 0.1667, 0.0686], ["N", 0.5, 0.5, 0.0686], ["N", 0.6667, 0.8333, 0.0686], ["N", 0.5, 0.0, 0.0686], ["N", 0.6667, 0.3333, 0.0686], ["N", 0.8333, 0.6667, 0.0686], ["N", 0.8333, 0.1667, 0.0686], ["Ga", 0.0, 0.5, 0.11], ["Ga", 0.1667, 0.8333, 0.11], ["Ga", 0.0, 0.0, 0.11], ["Ga", 0.1667, 0.3333, 0.11], ["Ga", 0.3333, 0.6667, 0.11], ["Ga", 0.3333, 0.1667, 0.11], ["Ga", 0.5, 0.5, 0.11], ["Ga", 0.6667, 0.8333, 0.11], ["Ga", 0.5, 0.0, 0.11], ["Ga", 0.6667, 0.3333, 0.11], ["Ga", 0.8333, 0.6667, 0.11], ["Ga", 0.8333, 0.1667, 0.11], ["N", 0.1667, 0.6667, 0.1236], ["N", 0.3333, 1.0, 0.1236], ["N", 0.1667, 0.1667, 0.1236], ["N", 0.3333, 0.5, 0.1236], ["N", 0.5, 0.8333, 0.1236], ["N", 0.5, 0.3333, 0.1236], ["N", 0.6667, 0.6667, 0.1236], ["N", 0.8333, 1.0, 0.1236], ["N", 0.6667, 0.1667, 0.1236], ["N", 0.8333, 0.5, 0.1236], ["N", 0.0, 0.8333, 0.1236], ["N", 1.0, 0.3333, 0.1236], ["Ga", 0.1667, 0.6667, 0.165], ["Ga", 0.3333, 1.0, 0.165], ["Ga", 0.1667, 0.1667, 0.165], ["Ga", 0.3333, 0.5, 0.165], ["Ga", 0.5, 0.8333, 0.165], ["Ga", 0.5, 0.3333, 0.165], ["Ga", 0.6667, 0.6667, 0.165], ["Ga", 0.8333, 1.0, 0.165], ["Ga", 0.6667, 0.1667, 0.165], ["Ga", 0.8333, 0.5, 0.165], ["Ga", 0.0, 0.8333, 0.165], ["Ga", 1.0, 0.3333, 0.165], ["N", 0.0, 0.5, 0.1786], ["N", 0.1667, 0.8333, 0.1786], ["N", 0.0, 0.0, 0.1786], ["N", 0.1667, 0.3333, 0.1786], ["N", 0.3333, 0.6667, 0.1786], ["N", 0.3333, 0.1667, 0.1786], ["N", 0.5, 0.5, 0.1786], ["N", 0.6667, 0.8333, 0.1786], ["N", 0.5, 0.0, 0.1786], ["N", 0.6667, 0.3333, 0.1786], ["N", 0.8333, 0.6667, 0.1786], ["N", 0.8333, 0.1667, 0.1786], ["Ga", 0.0, 0.5, 0.22], ["Ga", 0.1667, 0.8333, 0.22], ["Ga", 0.0, 0.0, 0.22], ["Ga", 0.1667, 0.3333, 0.22], ["Ga", 0.3333, 0.6667, 0.22], ["Ga", 0.3333, 0.1667, 0.22], ["Ga", 0.5, 0.5, 0.22], ["Ga", 0.6667, 0.8333, 0.22], ["Ga", 0.5, 0.0, 0.22], ["Ga", 0.6667, 0.3333, 0.22], ["Ga", 0.8333, 0.6667, 0.22], ["Ga", 0.8333, 0.1667, 0.22], ["N", 0.1667, 0.6667, 0.2336], ["N", 0.3333, 1.0, 0.2336], ["N", 0.1667, 0.1667, 0.2336], ["N", 0.3333, 0.5, 0.2336], ["N", 0.5, 0.8333, 0.2336], ["N", 0.5, 0.3333, 0.2336], ["N", 0.6667, 0.6667, 0.2336], ["N", 0.8333, 1.0, 0.2336], ["N", 0.6667, 0.1667, 0.2336], ["N", 0.8333, 0.5, 0.2336], ["N", 0.0, 0.8333, 0.2336], ["N", 1.0, 0.3333, 0.2336], ["H", 0.3333, 1.0, 0.2552], ["H", 0.1667, 0.1667, 0.2552], ["H", 0.3333, 0.5, 0.2552], ["H", 0.5, 0.8333, 0.2552], ["H", 0.6667, 0.6667, 0.2552], ["H", 0.6667, 0.1667, 0.2552], ["H", 0.8333, 0.5, 0.2552], ["H", 0.0, 0.8333, 0.2552], ["H", 1.0, 0.3333, 0.2552], ["O", 0.516, 0.719, 0.739], ["O", 0.1871, 0.3717, 0.724], ["O", 0.4985, 0.9851, 0.6322], ["O", 0.5945, 0.0244, 0.7529], ["O", 0.4635, 0.1709, 0.836], ["Y", 0.6582, 0.9189, 0.7169], ["O", 0.777, 0.8374, 0.6922], ["Y", 0.3084, 0.5922, 0.7155], ["O", 0.2619, 0.2827, 0.8988], ["O", 0.3748, 0.5783, 0.912], ["O", 0.0546, 0.2088, 0.7715], ["O", 0.1874, 0.3766, 0.6356], ["O", 0.8651, 0.6661, 0.7426], ["Y", 0.6865, 0.5082, 0.8812], ["O", 0.4859, 0.4981, 0.6323], ["O", 0.1069, 0.4466, 0.8958], ["Y", 0.9455, 0.4361, 0.871], ["Y", 0.9756, 0.8981, 0.7198], ["Y", 0.4493, 0.4218, 0.93], ["O", 0.0487, 0.0826, 0.6921], ["O", 0.6882, 0.8472, 0.6351], ["O", 0.7987, 0.7215, 0.8599], ["O", 0.5438, 0.312, 0.9041], ["Y", 0.2089, 0.6696, 0.8232], ["O", 0.6364, 0.8144, 0.7932], ["Y", 0.9695, 0.2067, 0.7269], ["O", 0.481, 0.4467, 0.8542], ["Y", 0.8885, 0.6697, 0.8242], ["Y", 0.2667, 0.2507, 0.7559], ["O", 0.3878, 0.6581, 0.8421], ["Y", 0.2296, 0.9974, 0.8123], ["O", 0.8244, 0.6632, 0.6356], ["O", 0.6427, 0.3015, 0.6353], ["O", 0.6444, 0.4919, 0.6879], ["O", 0.6484, 0.6197, 0.9145], ["O", 0.3316, 0.2016, 0.9562], ["Y", 0.6093, 0.7243, 0.8371], ["Y", 0.4912, 0.3241, 0.6589], ["O", 0.6435, 0.278, 0.7896], ["O", 0.8493, 0.9767, 0.7443], ["O", 0.0694, 0.6771, 0.8564], ["Y", 0.1806, 0.0229, 0.6613], ["O", 0.3989, 0.1236, 0.6821], ["Al", 0.756, 0.0489, 0.8858], ["Y", 0.5071, 0.7814, 0.9364], ["O", 0.8205, 0.17, 0.8059], ["O", 0.7756, 0.4396, 0.8423], ["O", 0.4757, 0.55, 0.965], ["O", 0.8615, 0.3106, 0.7502], ["Y", 0.5162, 0.3654, 0.8086], ["O", 0.1585, 0.5818, 0.7778], ["O", 0.8436, 0.1809, 0.6355], ["Y", 0.3425, 0.809, 0.6581], ["Y", 0.1631, 0.846, 0.8888], ["Y", 0.4019, 0.0278, 0.7224], ["O", 0.175, 0.8334, 0.6355], ["O", 0.612, 0.9714, 0.9087], ["Y", 0.5526, 0.1284, 0.9251], ["O", 0.3555, 0.8873, 0.8058], ["O", 0.0836, 0.8311, 0.6907], ["O", 0.5918, 0.2403, 0.7306], ["Al", 0.8411, 0.4905, 0.9452], ["O", 0.138, 0.3082, 0.9596], ["O", 0.6902, 0.3359, 0.9584], ["O", 0.0192, 0.0044, 0.6321], ["O", 0.692, 0.8408, 0.9612], ["O", 0.1738, 0.9957, 0.8576], ["O", 0.1832, 0.6027, 0.6792], ["O", 0.0194, 0.8945, 0.9071], ["O", 0.7689, 0.2086, 0.8745], ["Y", 0.6424, 0.132, 0.6613], ["O", 0.2967, 0.206, 0.7978], ["Y", 0.7585, 0.4501, 0.7189], ["Y", 0.4572, 0.8299, 0.7744], ["O", 0.8919, 0.4499, 0.6869], ["Y", 0.1011, 0.7229, 0.7561], ["Y", 0.1721, 0.4954, 0.938], ["O", 0.0007, 0.5109, 0.6309], ["Y", 0.6728, 0.1999, 0.8319], ["O", 0.322, 0.1834, 0.6317], ["Al", 0.6791, 0.2096, 0.7595], ["Y", 0.371, 0.192, 0.8744], ["Y", 0.6568, 0.6673, 0.6624], ["Y", 0.8581, 0.007, 0.7917], ["O", 0.3593, 0.0181, 0.901], ["O", 0.5037, 0.9408, 0.6905], ["O", 0.962, 0.9239, 0.8173], ["Y", 0.9438, 0.9472, 0.8646], ["O", 0.204, 0.0163, 0.7442], ["O", 0.4289, 0.591, 0.6784], ["O", 0.9894, 0.4925, 0.9608], ["O", 0.3098, 0.6877, 0.9616], ["O", 0.476, 0.4376, 0.7646], ["Y", 0.0152, 0.3833, 0.6612], ["Al", 0.3477, 0.5256, 0.6453], ["Y", 0.8302, 0.7933, 0.9352], ["O", 0.8446, 0.6393, 0.9619], ["O", 0.0775, 0.7646, 0.7984], ["Y", 0.6455, 0.6474, 0.7629], ["O", 0.9118, 0.0642, 0.901], ["O", 0.3564, 0.6698, 0.6287], ["Y", 0.2883, 0.473, 0.8711], ["O", 0.7377, 0.9419, 0.8553], ["O", 0.086, 0.4388, 0.8342], ["O", 0.9939, 0.9733, 0.9621], ["O", 0.8064, 0.1264, 0.692], ["O", 0.3065, 0.7995, 0.7376], ["Y", 0.9837, 0.6512, 0.6612], ["Y", 0.1068, 0.13, 0.9301], ["Y", 0.0085, 0.3584, 0.7907], ["O", 0.8617, 0.5113, 0.9083], ["O", 0.5062, 0.9871, 0.96], ["O", 0.6808, 0.6016, 0.8059], ["Y", 0.87, 0.0127, 0.659]]}, "definitions": "The barrier for holes is the channel's valence edge less the insulator's, and that for electrons is the insulator's conduction edge less the channel's. By our own rule, the glass's valence edge passes over one filled level for every 20 anions, which in oxides usually puts it 0.2 to 0.7 eV under the highest, and with nitrogen can put it further. Its conduction edge passes over up to as many empty levels that are spread over fewer than ten atoms.", "run_times": ["r²SCAN and HSE06 on the channel's crystal (4 atoms): 11 s on 16 vCPUs (Intel Xeon).", "melt, quench and vibrations of the glass with PET-MAD, 6 runs (100 atoms): 1,407 to 1,757 s each on 4 vCPUs (AMD EPYC).", "r²SCAN relaxation of the glass in the DFT code, 6 runs (100 atoms): 154 to 314 s each on 16 vCPUs (AMD EPYC).", "levels of the glass in the DFT code, once with HSE06 and twice with dielectric-dependent PBE0, 6 runs (100 atoms): 286 to 358 s each on 16 vCPUs (AMD EPYC, Intel Xeon).", "melt and quench of the insulator on the channel with PET-MAD, 10 runs (282 atoms): 1,292 to 1,798 s each on 16 vCPUs (AMD EPYC, Intel Xeon).", "r²SCAN relaxation of the stack in the DFT code, 10 runs (372 atoms): 326 to 646 s each on 16 vCPUs (AMD EPYC, Intel Xeon)."]}